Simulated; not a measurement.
{"formula": "SrMg10Pd2", "space_group": "Fmmm", "property": "Bader charges", "method": {"name": "r²SCAN, with Bader's analysis of the density", "program": "our DFT code", "known_error": "In our tests on over 100 crystals, our DFT code's and VASP's mean charges of an element differed by 0.01 e in the median, and by about 0.3 e at most, in perchlorates, where our DFT code's match a calculation with all the electrons."}, "notes": ["A Bader charge is not an oxidation state: in a salt it's usually smaller, and in an alloy it also counts how the atoms share the space.", "Our own script averages the atoms' charges, and gives any maximum of the density on a bond between two like atoms of a non-metal or metalloid to those atoms.", "Electrons between the atoms, as in an electride, count as an atom's unless the density has a maximum there."], "caution": "Some of these results are doubtful; see the notes after them.", "structure": {"cell": {"a": 5.767, "b": 13.806, "c": 14.607}, "sites": [["Sr", "4a", 0, 0, 0], ["Mg", "8e", 0.25, 0.25, 0], ["Mg", "16m", 0, 0.1048, 0.3792], ["Mg", "16m", 0, 0.1601, 0.1826], ["Pd", "8d", 0.25, 0, 0.25]], "relaxed_in": "r²SCAN", "starting_structure": "a calculated one from the Alexandria database"}, "values": {"mean_charges_e": {"Sr": 1.26, "Mg": null, "Pd": -3.27}, "mean_basin_volumes_Å3": {"Sr": 22.0, "Mg": 15.1, "Pd": 45.5}, "electrons_outside_the_atoms_per_formula_unit": null}, "ground_state": {"method": "r²SCAN", "program": "our DFT code", "energy_above_hull_meV_per_atom": 48, "magnetic_order": "none"}, "notes_on_the_results": {"notes": ["The density has maxima away from the nuclei, whose 2.61 electrons per formula unit belong to no atom.", "Some are so faint that a small change of the density could remove them. Mg has +0.79 e with them and about +0.53 without, so its charge is not settled.", "The basins leave out 9% of the cell, where the density is under 0.001 electrons per bohr³ or belongs to no atom."]}, "run_times": {"this_property": ["Our DFT code, r²SCAN single point with Bader charges (13 atoms, 320 k-points): 22 s on 16 vCPUs (AMD EPYC)."]}}